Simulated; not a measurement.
{"formula": "Cs5Au2OI", "space_group": "Immm", "property": "refractive index and optical absorption", "method": {"name": "r²SCAN+rVV10 by independent particles, moved to HSE06's gap, without excitons, local fields, phonons or spin–orbit coupling", "program": "dft", "known_error": "In our tests on 54 crystals with direct gaps over 1.2 eV, it missed the refractive index measured below the gap by 3% on average, while Abbe numbers were about a quarter too high, and absorption near the edge was often only half the measured."}, "notes": ["If p, d or f levels of Au and I form a band edge, spin–orbit coupling mixes them, which can brighten a weak or forbidden transition, though not one that parity forbids, and can shrink the spread between polarisations.", "The onsets share the error of HSE06's gap. In our tests on 150 semiconductors to which it gave 1 to 4 eV, HSE06 missed the measured gap by 0.3 eV on average, and was up to about 1 eV too narrow in ionic ones.", "Coordinates of k are in the reciprocal axes of the conventional cell.", "The remaining notes are on the crystal's structure and ground state.", "In our tests on compounds of Rh, Ir, Pd, Pt or Au with oxygen or a halogen, the gap in r²SCAN+rVV10 was typically 30 to 50% narrower than HSE06's, which may itself be too wide."], "caution": "Some of these results are doubtful; see the notes after them.", "values": {"refractive_index_at_long_wavelengths": 1.93, "electronic_permittivity": 3.72, "refractive_index_at_589_nm": 2.05, "refractive_index_at_589_nm_by_polarisation": {"along a": 1.94, "along b": 2.07, "along c": 2.13}, "birefringence_at_long_wavelengths": 0.118, "birefringence_at_589_nm": 0.194, "abbe_number": null, "onset_of_direct_absorption_at_1_per_μm_eV": 2.75, "onset_above_band_gap_eV": 0.75, "onset_of_direct_absorption_at_10_per_μm_eV": 2.86, "direct_absorption_at_589_nm_per_μm": 0.068, "efficiency_of_an_ideal_solar_cell_0.5_μm_thick_by_direct_absorption_percent": 6.2}, "structure": {"cell": {"a": 5.67, "b": 8.117, "c": 16.942}, "sites": [["Cs", "2a", 0, 0, 0], ["Cs", "8l", 0, 0.2607, 0.3779], ["Au", "4i", 0, 0, 0.206], ["O", "2b", 0, 0.5, 0.5], ["I", "2d", 0.5, 0, 0.5]], "relaxed_in": "r²SCAN+rVV10", "starting_structure": "a calculated one from the Alexandria database"}, "ground_state": {"method": "r²SCAN+rVV10", "program": "dft", "energy_above_hull_meV_per_atom": 73, "magnetic_order": "none"}, "notes_on_the_results": {"notes": ["Every transition is moved up by 0.85 eV, which makes the least direct gap 2.00 eV, as in HSE06. That is also its band gap.", "The transition across r²SCAN+rVV10's least direct gap, at a point near k = (0, 0.28, 1), is forbidden or nearly so: its Kane energy 2|p|²/m is under 0.01 eV. The first transition at that point whose mean Kane energy is 1 eV or more lies 2.51 eV higher.", "Direct absorption that is under 1 per μm, but can still matter in a thick piece, begins at the least direct gap of 2.00 eV.", "Some polarisation reaches 1 per μm at 2.74 eV, and at 3.07 eV all of them do, a spread of 0.33 eV. By axis, it is first reached at 3.07 eV along a, 2.74 eV along b and 2.75 eV along c.", "Up to 9 eV, the mean ε₂, smoothed by 0.1 eV, has 5 peaks, of which the lowest in energy and the most prominent are 1.6 at 3.0 eV, 5.1 at 4.6 eV, 5.6 at 5.6 eV and 3.4 at 6.6 eV.", "Light of 589 nm lies above the direct gap, so the index there is the real part of a complex one, which we haven't tested and which can change fast with the wavelength. The mean index rises by 0.1454 from 656 to 486 nm, for an Abbe number of 7.2, which doesn't count, since the crystal absorbs at or near those wavelengths.", "Sunlight (AM1.5G) offers 14.6 mA/cm² above the band gap of 2.00 eV, of which a film 500 nm thick on a mirror, with no reflection at its front, absorbs 4.1. With only the radiative loss of a perfect absorber with that gap, a film's efficiency would be 6.2%.", "Spin–orbit coupling, which is left out, narrows the least direct gap by 0.06 eV, and may move the onsets by as much."]}, "run_times": {"this_property": ["HSE06 single point with band energies (9 atoms, 48 k-points, bands at 3 k-points): 30 s on 16 vCPUs (Intel Xeon).", "r²SCAN+rVV10 single point with independent-particle optics (9 atoms, 48 k-points, 118 bands, k·p interpolation between the k-points): 41 s on 4 vCPUs (Intel Xeon).", "r²SCAN+rVV10 single point with independent-particle optics (9 atoms, 48 k-points, 1 k-point for the optics, 17 empty bands): 29 s on 4 vCPUs (Intel Xeon).", "Together these used 13 vCPU-minutes."]}}